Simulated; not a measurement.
{"formula": "Co2Al5", "space_group": "P6_3/mmc", "property": "electric field gradients and quadrupole couplings", "method": {"name": "r²SCAN", "program": "dft", "known_error": "In our tests on 74 crystals, 83 quadrupole couplings of various elements lay typically 10% from the measured ones, and within 25% four times in five, though small ones can be far off."}, "notes": ["The gradients are for atoms at rest. Vzz is the tensor's principal value of largest size. A coupling is the size of eQVzz/h, for the isotope's tabulated quadrupole moment Q (Stone, IAEA, INDC(NDS)-0833, 2021). A site's number counts its element's sites in the structure's order."], "caution": "Some of these results are doubtful; see the notes after them.", "structure": {"cell": {"a": 7.613, "c": 7.519}, "sites": [["Co", "2c", "1/3", "2/3", 0.25], ["Co", "6h", 0.8731, 0.7462, 0.25], ["Al", "2a", 0, 0, 0], ["Al", "6h", 0.5318, 0.0636, 0.25], ["Al", "12k", 0.1939, 0.3878, 0.0609]], "relaxed_in": "r²SCAN", "starting_structure": "a measured one from the Crystallography Open Database"}, "values": {"sites": {"Co1": {"Vzz_1e21_V_per_m2": -1.21, "asymmetry": 0.0, "isotope": "59Co", "quadrupole_coupling_size_MHz": 12.2, "highest_NQR_line_MHz": 2.62}, "Co2": {"Vzz_1e21_V_per_m2": 1.4, "asymmetry": 0.97, "isotope": "59Co", "quadrupole_coupling_size_MHz": 14.2, "highest_NQR_line_MHz": 2.73}, "Al1": {"Vzz_1e21_V_per_m2": -2.06, "asymmetry": 0.0, "Vzz_axis": "along c", "isotope": "27Al", "quadrupole_coupling_size_MHz": 7.31, "highest_NQR_line_MHz": 2.19}, "Al2": {"Vzz_1e21_V_per_m2": -3.71, "asymmetry": 0.63, "Vzz_axis": "at right angles to c (towards a neighbouring Co)", "isotope": "27Al", "quadrupole_coupling_size_MHz": 13.1, "highest_NQR_line_MHz": 3.7}, "Al3": {"Vzz_1e21_V_per_m2": -3.01, "asymmetry": 0.34, "Vzz_axis": "towards a neighbouring Co", "isotope": "27Al", "quadrupole_coupling_size_MHz": 10.7, "highest_NQR_line_MHz": 3.13}}}, "ground_state": {"method": "r²SCAN", "program": "dft", "energy_above_hull_meV_per_atom": 0, "magnetic_order": "none"}, "notes_on_the_results": {"notes": ["By Löwdin's projections, Al1's p orbital along the axis of Vzz holds 0.95 electrons, and the two across it 0.72 each on average; Al2's p orbital along the axis of Vzz holds 0.82 electrons, and the two across it 0.66 each on average; Al3's p orbital along the axis of Vzz holds 0.82 electrons, and the two across it 0.72 each on average. These counts move charge from anions to cations, so they compare only between sites with like neighbours, and to about 0.03 electron. They can explain a change of tens of percent in a gradient, but no smaller one.", "At Co1 and Co2, a coarser mesh of k-points may change the gradient by up to a quarter, or by 0.04 × 10²¹ V/m² where it is small.", "Where the asymmetry is near 1, Vzz's sign and axis say little."]}, "run_times": {"this_property": ["r²SCAN single point with electric field gradients, 2 runs (28 atoms): 14 s (7×7×7 k-mesh) and 19 s (6×6×6 k-mesh) on 16 vCPUs.", "r²SCAN single point (28 atoms, 7×7×7 k-mesh): 26 s on 16 vCPUs (AMD EPYC).", "Together these used 16 vCPU-minutes."]}}